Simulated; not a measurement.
{"formula": "RbCrV2O7", "space_group": "P2/c", "property": "orbital make-up of the electronic states", "method": {"name": "r²SCAN+U (U = 1 eV on Cr and 1 eV on V), with Löwdin's projections of the states", "program": "our DFT code", "known_error": "In our tests on eleven compounds of Cr to Ni, VASP's U, which acts on other orbitals than our DFT code's, gave the d states 1 to 9 points more of the valence edge, in one made the lowest empty state another band's, and moved the d states' centre up by up to 0.4 eV and the anion's p down by up to 0.6 in the five where those were compared, while another choice of orbitals often changes a share by 10 to 60% of itself."}, "notes": ["Our DFT code projects the states on free atoms' orbitals, made orthogonal by Löwdin's method, and our own script averages over energy, so counts and shares are approximate.", "A shell's centre is the mean energy of the middle 80% of its filled states, over all its element's atoms, and its marks are the means around their 10% and 90% points. Its count includes its share of the bonds, so a formally empty shell has one too.", "What a shell has below the lowest energy that is counted, as in the 2s bands of N, O and F, is left out, so its count can be short.", "Energies are from the valence-band top, and states are counted down to −12 eV, or −17 for Rb 4p. A shell may have gaps between its marks, so its centre is a mean and needn't be a level. Weight in a distant band can pull a mark far out, and the centre too.", "The U lowers the filled states of the shell that it acts on and raises the empty ones, so these figures depend on its size.", "The shares of the highest filled and the lowest empty state are means over any states that are degenerate with them. Those within 0.3 eV can differ, since a flatter band nearby can outweigh that state.", "The rest of the states lies in shells that aren't named, such as most elements' outer s, or in no orbital, as between the atoms. Most metals' empty p shells aren't projected on, so their neighbours' counts and shares take in part of that weight.", "These states are calculated without spin–orbit coupling, which would split Rb 4p.", "The remaining notes are on the crystal's structure and ground state.", "In our tests on oxides, the gap in r²SCAN with a U missed measured ones by 0.5 eV on average, and was about as often too wide as too narrow.", "r²SCAN+U can choose the wrong magnetic order, or give one to a crystal that really has none."], "caution": "The crystal's structure or ground state is in some doubt; see the notes after the results.", "values": {"filled_shells": {"Rb 4p": {"electrons_per_atom": 6.0, "centre_eV": -9.19, "lower_mark_eV": -9.5, "upper_mark_eV": -8.9}, "Cr 3d": {"electrons_per_atom": 4.0, "centre_eV": -2.18, "lower_mark_eV": -5.3, "upper_mark_eV": -0.2}, "V 3d": {"electrons_per_atom": 2.9, "centre_eV": -4.05, "lower_mark_eV": -5.5, "upper_mark_eV": -2.2}, "O 2p": {"electrons_per_atom": 4.8, "centre_eV": -3.28, "lower_mark_eV": -5.3, "upper_mark_eV": -1.5}}, "shares_within_0.3_eV_of_the_valence_band_top_percent": {"Cr 3d": 55, "O 2p": 37, "V 3d": 5, "the rest": 3}, "shares_within_0.3_eV_of_the_conduction_band_bottom_percent": {"V 3d": 74, "O 2p": 18, "Cr 3d": 4, "the rest": 3}, "shares_of_the_highest_filled_state_percent": {"Cr 3d": 48, "O 2p": 47, "V 3d": 3, "the rest": 2}, "shares_of_the_lowest_empty_state_percent": {"V 3d": 78, "O 2p": 11, "Cr 3d": 10, "the rest": 1}, "other_spins_edge_below_the_valence_band_top_eV": 1.1, "other_spins_edge_above_the_conduction_band_bottom_eV": 0.01, "top_and_bottom_have_opposite_spins": true}, "structure": {"cell": {"a": 8.411, "b": 4.868, "c": 6.865, "beta": 101.07}, "sites": [["Rb", "2e", 0, 0.3911, 0.25], ["Cr", "2b", 0.5, 0.5, 0], ["V", "4g", 0.3305, 0.0036, 0.1239], ["O", "2f", 0.5, 0.7144, 0.25], ["O", "4g", 0.1543, 0.1231, 0.6219], ["O", "4g", 0.2966, 0.3219, 0.0214], ["O", "4g", 0.3886, 0.1593, 0.3882]], "relaxed_in": "r²SCAN+U (U = 1 eV on Cr and 1 eV on V)", "starting_structure": "a calculated one from the Materials Project"}, "ground_state": {"method": "r²SCAN+U", "program": "our DFT code", "energy_above_hull_meV_per_atom": 4, "magnetic_order": "ferromagnetic", "kind_of_order_is_decided_in_this_method": false}, "notes_on_the_results": {"notes": ["The highest energy at which Rb 4p holds most of the states is −8.84 eV, and the next band begins 2.40 eV above that.", "The remaining notes are on the crystal's structure and ground state.", "The magnetic order is undecided, since the lowest states are too close to rank with confidence."]}, "run_times": {"this_property": ["Our DFT code, r²SCAN+U single point with density of states (22 atoms, 60 k-points, 756-point k-mesh for the density of states, spin-polarised): 85 s on 16 vCPUs (AMD EPYC)."]}}